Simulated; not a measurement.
{"formula": "Ca6Pd5Ag", "space_group": "Cmmm", "property": "Bader charges", "method": {"name": "r²SCAN, with Bader's analysis of the density", "program": "our DFT code", "known_error": "In our tests on over 100 crystals, our DFT code's and VASP's mean charges of an element differed by 0.01 e in the median, and by about 0.3 e at most, in perchlorates, where our DFT code's match a calculation with all the electrons."}, "notes": ["A Bader charge is not an oxidation state: in a salt it's usually smaller, and in an alloy it also counts how the atoms share the space.", "Our own script averages the atoms' charges, and gives any maximum of the density on a bond between two like atoms of a non-metal or metalloid to those atoms.", "Electrons between the atoms, as in an electride, count as an atom's unless the density has a maximum there."], "structure": {"cell": {"a": 4.987, "b": 14.961, "c": 7.088}, "sites": [["Ca", "4k", 0, 0, 0.2412], ["Ca", "8n", 0, 0.3296, 0.2461], ["Pd", "2b", 0.5, 0, 0], ["Pd", "4i", 0, 0.1655, 0], ["Pd", "4j", 0, 0.1629, 0.5], ["Ag", "2c", 0.5, 0, 0.5]], "relaxed_in": "r²SCAN", "starting_structure": "a calculated one from the Alexandria database"}, "values": {"mean_charges_e": {"Ca": 1.33, "Pd": -1.4, "Ag": -1.01}, "mean_basin_volumes_Å3": {"Ca": 13.7, "Pd": 30.5, "Ag": 29.5}}, "ground_state": {"method": "r²SCAN", "program": "our DFT code", "energy_above_hull_meV_per_atom": 20, "magnetic_order": "none"}, "run_times": {"this_property": ["Our DFT code, r²SCAN single point with Bader charges (12 atoms, 320 k-points): 39 s on 4 vCPUs (AMD EPYC)."]}}